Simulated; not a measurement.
{"formula": "CoIn3", "space_group": "P4_2/mnm", "property": "lattice thermal conductivity", "of": {"temperature_K": 300}, "method": {"name": "the phonons' Boltzmann equation with three-phonon, four-phonon and isotope scattering but none by electrons, and wave-like tunnelling between branches, on forces from r²SCAN", "program": "The DFT code, phono3py 4.13 and FourPhonon 1.3, with our own scripts for the force constants", "known_error": "In our test on six metals, against the lattice's part in published calculations that have the electrons' scattering, three came within 15% and three were about 2 to 4 times too high, and four carbides and nitrides that we checked for their high values were 4 to 9 times too high."}, "notes": ["The conductivity is a mean over directions, for the perfect lattice as it is at 0 K, whether or not that survives to this temperature.", "The force constants were fitted to the forces in 68 randomly displaced supercells, without the long-range forces of Born charges, which need a gap.", "In r²SCAN the crystal has no gap, or one of under 0.1 eV. Heat that electrons carry, which is most of a good metal's, is left out, and so is their scattering of phonons. In our test, InAs, InSb and black phosphorus, whose calculated gaps are under 0.1 eV, came within 13% of their measured conductivities. Cu, TiC and θ-TaN came within 15% of the lattice's part in published calculations that have that scattering, but W was 4 times as high. Al was about 2 to 3.5 times as high as published even without it. TiN, HfN, TaC and NbC, which were checked for their high values, were 4 to 9 times as high as published lattice parts.", "The strongest bonds set the cubic forces' share, which says little of a loosely held atom.", "The carriers' medians are weighted by the heat that each mode carries, and that of the free path needn't be the product of the other two. These medians follow whichever modes still carry the heat, so more scattering can raise them.", "Branches are counted from the lowest at each wavevector.", "The phonons' mesh has 567 wavevectors, and a listed mode's share of the heat is that of all its equivalent wavevectors together. The modes nearest Γ also stand for the longer waves that the mesh misses, so their shares, and those of the lowest frequencies, depend on the mesh.", "Tunnelling between branches is in the conductivity, and is left out of the shares of the heat and of the medians. Tunnelling isn't calculated again for any figure in grains, with one isotope or without four-phonon scattering.", "The grains' walls are taken to scatter every phonon.", "The heat capacity and the diffusivity too are the vibrations' alone.", "The supercells' electrons are smeared by 0.2 eV, which weakens any anomaly that comes from the Fermi surface.", "Wavevectors q are in the reciprocal axes of the conventional cell."], "caution": "The crystal's structure or ground state is in some doubt; see the notes after the results.", "structure": {"cell": {"a": 6.808, "c": 7.074}, "sites": [["Co", "4f", 0.1529, 0.1529, 0], ["In", "4c", 0, 0.5, 0], ["In", "8j", 0.3458, 0.3458, 0.2581]], "relaxed_in": "r²SCAN", "starting_structure": "a measured one from the Crystallography Open Database"}, "values": {"conductivity_W_per_m_K": 1.8, "conductivity_by_axis_W_per_m_K": {"a": 2.0, "b": 2.0, "c": 1.6}, "isotopically_pure_conductivity_W_per_m_K": 1.8, "conductivity_in_100_nm_grains_W_per_m_K": 1.3, "lattice_thermal_diffusivity_mm2_per_s": 0.94, "isochoric_heat_capacity_MJ_per_m3_K": 1.95, "heat_carriers": {"median_free_path_nm": 26, "median_speed_km_per_s": 1.8, "median_lifetime_ps": 13, "percent_of_heat_capacity_that_carries_half_the_heat": 0.62}, "frequency_below_which_heat_is_carried_cm-1": {"50%": 34, "90%": 129}, "percent_of_heat_by_frequency_cm-1": {"0 to 20": 17, "20 to 40": 38, "40 to 60": 17, "60 to 80": 7, "80 to 100": 5, "100 to 120": 3, "120 to 140": 4, "140 to 160": 3, "160 to 180": 1, "over 180": 4}, "percent_of_heat_by_branch": {"1": 22, "2": 15, "3": 20, "4": 1, "5": 2, "6": 4, "7 to 48": 35}, "modes_that_carry_the_most_heat": [{"branch": 3, "at": "q = (1/9, 0, 0)", "equivalent_wavevectors": 4, "frequency_cm-1": 23, "speed_km_per_s": 4.0, "lifetime_ps": 59, "percent_of_heat": 8.6}, {"branch": 1, "at": "q = (1/9, 0, 0)", "equivalent_wavevectors": 4, "frequency_cm-1": 13, "speed_km_per_s": 2.3, "lifetime_ps": 100, "percent_of_heat": 4.8}, {"branch": 3, "at": "q = (1/9, 1/9, 0)", "equivalent_wavevectors": 4, "frequency_cm-1": 32, "speed_km_per_s": 3.9, "lifetime_ps": 34, "percent_of_heat": 4.1}, {"branch": 3, "at": "q = (0, 0, 1/7)", "equivalent_wavevectors": 2, "frequency_cm-1": 24, "speed_km_per_s": 3.4, "lifetime_ps": 55, "percent_of_heat": 3.8}, {"branch": 1, "at": "q = (1/9, 0, 1/7)", "equivalent_wavevectors": 8, "frequency_cm-1": 17, "speed_km_per_s": 1.8, "lifetime_ps": 55, "percent_of_heat": 3.1}, {"branch": 2, "at": "q = (1/9, 0, 1/7)", "equivalent_wavevectors": 8, "frequency_cm-1": 21, "speed_km_per_s": 2.3, "lifetime_ps": 27, "percent_of_heat": 2.5}, {"branch": 2, "at": "q = (1/9, 0, 0)", "equivalent_wavevectors": 4, "frequency_cm-1": 14, "speed_km_per_s": 2.4, "lifetime_ps": 46, "percent_of_heat": 2.5}, {"branch": 7, "at": "q = (2/9, 1/9, 0)", "equivalent_wavevectors": 8, "frequency_cm-1": 48, "speed_km_per_s": 3.2, "lifetime_ps": 14, "percent_of_heat": 1.9}], "heat_capacity_weighted_anharmonic_linewidth_percent_of_frequency": 2.6, "cubic_forces_at_classical_thermal_displacements_percent_of_harmonic": 19, "four_phonon_percent_of_heat_carrying_phonons_scattering": 11, "tunnelling_percent_of_conductivity": 11}, "ground_state": {"method": "r²SCAN", "program": "dft", "energy_above_hull_meV_per_atom": 0, "magnetic_order": "none"}, "notes_on_the_results": {"notes": ["The conductivity would be 12% higher without four-phonon scattering, and unchanged in the relaxation-time approximation.", "Our own correction for the longest sound waves, which phono3py's mesh samples poorly, gives 13% of the conductivity.", "A separate calculation of its harmonic spectrum, by frozen waves, found no imaginary mode at its own wavevectors.", "The remaining notes are on the crystal's structure and ground state.", "Learned potentials relaxed some other structures of this formula and put them higher, and DFT didn't calculate them, so one may still be lower."]}, "run_times": {"this_property": ["Drawing of randomly displaced supercells: 1 s on 4 vCPUs (AMD EPYC).", "r²SCAN single point, 72 runs: from 28 s (48 atoms, 18 k-points) to 2.8 min (80 atoms, 36 k-points) on 16 vCPUs (AMD EPYC), summing to 73 min.", "phono3py and FourPhonon, phonon Boltzmann transport with three-phonon scattering and randomly sampled four-phonon processes, after a fit of force constants to given forces (16 atoms, 567 three-phonon q-points): 4.0 min on 16 vCPUs (AMD EPYC).", "Together these used 20 vCPU-hours."]}}